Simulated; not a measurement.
{"formula": "Y4MgRu2Zn", "space_group": "R-3m", "property": "relaxed structure and formation energy", "method": {"name": "r²SCAN", "program": "dft", "known_error": "On alloys and other crystals with few anions or none in our tests, it missed measured formation enthalpies by 0.05 eV per atom and volumes by 1.5% on average. Its competing phases and elements may have used any of our builds. Put on one zero, their energies agreed within 0.13 meV per atom in nine of ten, but about one magnetic run in fifty ended in another state."}, "notes": ["A learned potential took the relaxation's first steps, and DFT finished it. No distortion of lower symmetry was looked for, except any that an order of spins or orbitals brings, so the crystal may be unstable against one.", "The hull is built from a list of measured and predicted phases of these elements, in the same method. Most of those were relaxed by a learned potential and then loosely by DFT, which in a few left the potential's cell as it was.", "In our tests the cohesive energies of 22 transition metals missed by 0.4 eV per atom on average, and a compound carries its elements' errors in proportion.", "The states at the Fermi level are averaged over about 0.1 eV.", "A label such as Y1 counts that element's sites, in the structure's order.", "Our list of phases has no other structure of this formula, so none was compared."], "values": {"formation_energy_eV_per_atom": -0.28, "energy_above_hull_meV_per_atom": 61, "cohesive_energy_eV_per_atom": 4.31, "band_gap_eV": 0.0, "states_at_fermi_level_per_eV_per_atom": 0.57, "unenhanced_sommerfeld_coefficient_mJ_per_K2_per_mol_of_atoms": 1.35, "density_g_per_cm3": 6.22, "volume_Å3_per_atom": 21.59, "magnetic_order": "none", "dimensions_of_bonding": 3, "is_polar": false, "nearest_neighbours_Å": {"Y–Zn": 2.98, "Y–Ru": 3.0, "Y–Mg": 3.06}, "neighbours": {"Y1": "3 Zn at 3.02 Å, 4 Ru (1 at 3.02 and 3 at 3.07 Å), 1 Mg at 3.10 Å and 6 Y (3 at 3.44 and 3 at 3.50 Å)", "Y2": "1 Zn at 2.98 Å, 4 Ru (3 at 3.00 and 1 at 3.07 Å), 3 Mg at 3.06 Å and 6 Y (3 at 3.50 and 3 at 3.59 Å)", "Mg": "8 Y (6 at 3.06 and 2 at 3.10 Å) and 6 Ru at 3.48 Å", "Ru": "8 Y (3 at 3.00, 1 at 3.02 and 4 at 3.07 Å), 3 Mg at 3.48 Å and 3 Zn at 3.53 Å", "Zn": "8 Y (2 at 2.98 and 6 at 3.02 Å) and 6 Ru at 3.53 Å"}, "lowest_mixture_of_other_formulas": [{"formula": "Y2MgRu", "space_group": "P4/mmm", "share_of_atoms": 0.5, "formation_energy_eV_per_atom": -0.285, "structure_is_by_analogy": true}, {"formula": "Y2RuZn", "space_group": "P4/mmm", "share_of_atoms": 0.5, "formation_energy_eV_per_atom": -0.396, "structure_is_from": "OQMD"}], "energy_above_that_mixture_meV_per_atom": 61}, "structure": {"cell": {"a": 4.957, "c": 24.353}, "sites": [["Y", "6c", 0, 0, 0.1275], ["Y", "6c", 0, 0, 0.3778], ["Mg", "3a", 0, 0, 0], ["Ru", "6c", 0, 0, 0.2517], ["Zn", "3b", 0, 0, 0.5]], "relaxed_in": "r²SCAN", "before_relaxation": {"source": "a calculated one from the Alexandria database", "space_group": "R-3m", "cell": {"a": 4.98, "c": 24.46}, "sites": [["Y", "6c", 0, 0, 0.1274], ["Y", "6c", 0, 0, 0.3778], ["Mg", "3a", 0, 0, 0], ["Ru", "6c", 0, 0, 0.252], ["Zn", "3b", 0, 0, 0.5]]}}, "notes_on_the_results": {"notes": ["The formation energy is relative to hcp Y (ferromagnetic in r²SCAN, unlike the real metal; the moments lower that metal by about 40 meV per Y atom), hcp Mg, hcp Ru and hcp Zn.", "No lower state came from starting with parallel or opposed spins."]}, "run_times": {"relaxation_and_ground_state": ["The learned potential PET-MAD, first guess at the structure, which DFT may not use (8 atoms): 13 s on 4 vCPUs (AMD EPYC).", "r²SCAN single point, 10 runs: from 7 s (8 atoms, 196 k-points, light settings) to 25 s (16 atoms, 98 k-points, spin-polarised, light settings) on 4 vCPUs (AMD EPYC), summing to 2.4 min.", "r²SCAN single point, 2 runs (16 atoms, 128 k-points, spin-polarised, light settings): 16 to 22 s each on 16 vCPUs (AMD EPYC).", "r²SCAN relaxation (8 atoms, 256 k-points, 4 steps): 6 s on 16 vCPUs (AMD EPYC).", "r²SCAN single point with band energies (8 atoms, 256 k-points, bands at 150 k-points): 8 s on 16 vCPUs (AMD EPYC).", "Together these used 24 vCPU-minutes."]}}